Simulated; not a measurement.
{"formula": "LaAu7Zn5", "space_group": "Imm2", "property": "plasma frequency and Fermi velocity", "method": {"name": "r²SCAN", "program": "The DFT code and BoltzTraP2 26.3.1", "known_error": "In our tests on 28 metals, its plasma frequencies missed the measured ones by 13% in the median and were mostly too high, most of all in the magnets Fe and FeSn, at 1.7 and 2.6 times the measured."}, "notes": ["BoltzTraP2 interpolated the bands from 1219 irreducible k-points. The sums over the Fermi surface are at 300 K, without spin–orbit coupling. The plasma frequency is Drude's, unscreened. All electrons are taken to have one mean free path λ, which isn't calculated. Correlations that make electrons heavier are left out."], "values": {"plasma_frequency_eV": 4.68, "rms_fermi_velocity_1e5_m_per_s": 6.53, "resistivity_times_mean_free_path_1e-16_ohm_m2": 15.7, "lowest_plasma_frequency_eV": 4.27, "highest_plasma_frequency_eV": 5.17, "resistivity_times_mean_free_path_along_best_axis_1e-16_ohm_m2": 13.7, "resistivity_times_mean_free_path_along_worst_axis_1e-16_ohm_m2": 18.0}, "structure": {"cell": {"a": 5.25, "b": 9.462, "c": 9.146}, "sites": [["La", "2a", 0, 0, 0], ["Au", "2a", 0, 0, 0.3362], ["Au", "2a", 0, 0, 0.6553], ["Au", "2b", 0, 0.5, 0.2797], ["Au", "4d", 0, 0.3023, 0.521], ["Au", "4d", 0, 0.3436, 0.0028], ["Zn", "2b", 0, 0.5, 0.7442], ["Zn", "8e", 0.247, 0.2496, 0.2634]], "relaxed_in": "r²SCAN", "starting_structure": "a calculated one from the Alexandria database"}, "ground_state": {"method": "r²SCAN", "program": "dft", "energy_above_hull_meV_per_atom": 20, "magnetic_order": "none"}, "notes_on_the_results": {"notes": ["The plasma frequency is 5.17 eV along c, 4.53 along b and 4.27 along a, with a root mean square of 4.68. On their own k-mesh, these sums have 0.34 states per eV and atom at the Fermi level.", "The resistivity times λ is 13.7 × 10⁻¹⁶ Ω m² along c, 16.1 along b and 18.0 along a, with a harmonic mean of 15.7."]}, "run_times": {"this_property": ["r²SCAN single point with band energies, 8 runs (13 atoms, 256 k-points): from 14 s (bands at 59 k-points) to 62 s (bands at 609 k-points) on 16 vCPUs (AMD EPYC), summing to 5.8 min.", "BoltzTraP2, band interpolation and Boltzmann transport, 4 runs (13 atoms, 6 bands): from 5 s (59 irreducible k-points) to 15 s (1,219 irreducible k-points) on 4 vCPUs (AMD EPYC), summing to 38 s.", "Together these used 95 vCPU-minutes."]}}